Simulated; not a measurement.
{"formula": "PbHCl3", "space_group": "P-1", "property": "refractive index and optical absorption", "method": {"name": "r²SCAN with spin–orbit coupling, by independent particles, with the shift that would give HSE06's gap without the coupling, and without excitons, local fields or phonons", "program": "dft", "known_error": "In our tests it missed 15 measured gaps of compounds of Tl, Pb or Bi by 0.4 eV on average, mostly too low, and eight refractive indices were 4% too high."}, "notes": ["Each transition is smeared by 0.1 eV, which limits how well an onset is placed.", "Local fields would lower the index and the absorption most for light polarised perpendicular to its chains.", "If this is a halide perovskite, its gap with the coupling is far too narrow: in our tests by 0.5 eV with germanium, and in static cubic cells by 1.1 to 2.1 with tin and 1.5 with lead.", "The remaining notes are on the crystal's structure and ground state.", "Without spin–orbit coupling, the gap in r²SCAN+rVV10 of a halide of Tl or Pb is typically about 10% too narrow.", "With spin–orbit coupling a gap in r²SCAN+rVV10 is usually too narrow, so it needn't be nearer the real one than the gap without."], "values": {"refractive_index_at_long_wavelengths": 1.93, "electronic_permittivity": 3.73, "refractive_index_at_589_nm": 2.0, "refractive_index_at_589_nm_by_polarisation": {"at 34° from c": 1.92, "at 36° from a": 2.0, "at 27° from b": 2.07}, "birefringence_at_long_wavelengths": 0.139, "birefringence_at_589_nm": 0.155, "abbe_number": 19, "onset_of_direct_absorption_at_1_per_μm_eV": 4.1, "onset_above_band_gap_eV": 0.06, "onset_of_direct_absorption_at_10_per_μm_eV": 4.44, "direct_absorption_at_589_nm_per_μm": 0, "efficiency_of_an_ideal_solar_cell_0.5_μm_thick_by_direct_absorption_percent": 0.0}, "structure": {"cell": {"a": 5.646, "b": 7.113, "c": 7.052, "alpha": 69.74, "beta": 85.29, "gamma": 77.35}, "sites": [["Pb", "2i", 0.2093, 0.2045, 0.0324], ["H", "2i", 0.2693, 0.647, 0.3292], ["Cl", "2i", 0.0639, 0.4789, 0.2613], ["Cl", "2i", 0.2101, 0.9186, 0.8214], ["Cl", "2i", 0.4113, 0.7598, 0.3608]], "relaxed_in": "r²SCAN+rVV10", "starting_structure": "a calculated one from the Alexandria database"}, "ground_state": {"method": "r²SCAN+rVV10", "program": "dft", "energy_above_hull_meV_per_atom": 68, "magnetic_order": "none"}, "notes_on_the_results": {"notes": ["Every transition is moved up by 0.50 eV, which without the coupling would make the least direct gap 4.93 eV, as in HSE06. The coupling narrows r²SCAN's least direct gap by 0.88 eV, to 3.54 eV, which the shift makes 4.05 eV. It narrows r²SCAN's band gap by 0.67 eV, and the same change turns the 4.71 eV in HSE06 into 4.04 eV.", "Some polarisation reaches 1 per μm at 4.06 eV, and at 4.19 eV all of them do, a spread of 0.14 eV. The first polarisation lies at 12° from a and the last at 49° from c, 88° apart.", "Up to 11 eV, the mean ε₂, smoothed by 0.1 eV, has peaks of 3.3 at 4.7 eV, 4.5 at 6.0 eV and 5.6 at 7.1 eV.", "Without the coupling, by the same functional and shift, absorption would reach 1 per μm at 4.93 eV, which is 0.22 eV above its band gap of 4.71 eV; the index at 589 nm would be 1.96; the Abbe number would be 23.9; a film's efficiency would be 0.0%."]}, "run_times": {"this_property": ["r²SCAN single point (10 atoms, 36 k-points): 9 s on 4 vCPUs (Intel Xeon).", "r²SCAN single point (10 atoms, 168 k-points): 12 s on 16 vCPUs (Intel Xeon).", "r²SCAN single point with band energies (10 atoms, 36 k-points, bands at 150 k-points): 7 s on 16 vCPUs (Intel Xeon).", "r²SCAN single point with band energies (10 atoms, 36 k-points, bands at 46 k-points): 16 s on 4 vCPUs (Intel Xeon).", "HSE06 single point with band energies (10 atoms, 24 k-points, bands at 5 k-points): 15 s on 16 vCPUs (Intel Xeon).", "r²SCAN+SOC single point with band energies (10 atoms, 36 k-points, with a search for the band edges over many further k-points): 11 s on 16 vCPUs (Intel Xeon).", "r²SCAN+SOC single point with independent-particle optics (10 atoms, 96 k-points, 768-point k-mesh for the optics, 168 bands): 2.1 min on 16 vCPUs (AMD EPYC).", "r²SCAN single point with independent-particle optics (10 atoms, 96 k-points, 768-point k-mesh for the optics, 84 bands): 67 s on 16 vCPUs (Intel Xeon).", "r²SCAN single point with independent-particle optics (10 atoms, 72 k-points, 36-point k-mesh for the optics, 84 bands, k·p interpolation between the k-points): 58 s on 4 vCPUs (Intel Xeon).", "Together these used 70 vCPU-minutes."]}}